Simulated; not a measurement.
{"material": "HfO2 with Lu on 6.25% of the cation sites and compensating vacancies on 1.56% of the O sites, as a (111) film at -2% biaxial strain", "series": ["HfO2 with 2 X on cation sites and 1 anion vacancy, in a cell of 32 formula units, as a (111) film at -2% strain: the element X changes", "Fluorite oxides with 2 Lu on cation sites and 1 anion vacancy, in a cell of 32 formula units, as a (111) film at -2% strain: the host changes", "HfO2 with 2 Lu on cation sites and 1 anion vacancy, in a cell of 32 formula units, as a (111) film: the strain changes"], "method": "Plane-wave PAW DFT in our DFT code, with static nuclei, in a neutral periodic cell of 32 formula units, Hf30Lu2O63. Structures were searched with the learned potential PET-MAD, which also proposed the steps, and relaxed on r²SCAN+rVV10's forces at the k-point (¼, ¼, ¼). Values in r²SCAN, PBEsol and LDA are each relaxed again in that functional, on its own lattice, and HSE06's are single points on the r²SCAN+rVV10 structures. Energies, gaps and charges are taken on four k-points that include Γ, after a search for lower electronic states, which also tries spin in the main method, and in the others if the gap is narrow. A gap is between the last filled and the first empty level there, a defect's included. The smooth cutoff is centred at 570 eV, or 510 eV in HSE06. The film is a bulk cell with no surfaces, whose plane is held at this strain from the same composition's stress-free polar phase (positive is tensile). It can stretch and shear out of that plane. The polar phase's long axis is a, its polar and spacer layers alternate along b, and its polar axis is c. Space groups are those of the pure oxides. The starting state was tested for a plateau by relaxing its atoms further, towards 0.001 eV/Å, and then its cell if they moved, and any fall of over 0.5 meV per formula unit was kept. The reversed states and any minimum on a route weren't tested so. The cations are in one fixed quasi-random arrangement. Coordinations are Hoppe's effective ones, with their weighted bond lengths. The dopants' and vacancies' sites aren't searched again in the reversed state, so it can differ in energy. Uniform reversal is a climbing elastic band on which the rows of anions along c are held in step, as is the ions' net shift along a and b. The atoms are otherwise free. A barrier is its top over the starting state. That top wasn't tested for a second unstable direction, so a lower way may lie beside it. The polarisation is half the charge that a reversal moves along c, by Berry phases. Those phases, and the images' and the reversed state's energies, are at (¼, ¼, ¼). The steepest slope is the field along c at which the band's own path would run downhill throughout. Nothing is relaxed in a field, so it only estimates the intrinsic coercive field. Real films switch by nuclei and moving walls, at lower fields. The free path holds no atoms, and its barrier depends on the cell's size. It was searched with PET-MAD, on which its way between the saddles rests. The other methods have only the saddle that is highest in the main one.", "known_errors": ["The checks against measurements give mean differences, for r²SCAN+rVV10 unless another method is named. Our marks were set beforehand. A value's is in brackets, and changes between compositions or stresses have to be within 50% of their size, with 80% going the right way.", "The polarisation by the tetragonal route, against spontaneous ones inferred from Y-doped HfO2 films: 12% off on 3 values (mark 20%). This met our marks.", "That polarisation, against √3 times the remanent one of (111) HfO2 films with Ce, Y or Zr: 2.1 times as large on 5 values (mark 20%); the changes are 46% off; 2 of 2 go the right way. This missed our marks. A remanent value counts only the part of a film that is polar and switches.", "The steepest slope of a uniform reversal's energy against its polarisation, on the route where it's least, against the coercive fields along c of (111) HfO2 films with Ce, Y or Zr: 7.7 times as large on 5 values (mark 50%). This missed our marks. Films switch by nuclei and moving walls.", "Barriers have no measured values. Other dopants weren't checked, nor the effects of vacancies or strain.", "VASP's r²SCAN+rVV10 differs by 4% on 22 barriers (of 74 meV per formula unit on average).", "In undoped crystals, on 24 barriers (of 106 meV per formula unit on average), the differences from the RPA are 5% for r²SCAN+rVV10, 7% for r²SCAN, 5% for PBEsol, 9% for LDA and 12% for HSE06.", "The free path is searched twice, the second time harder, and the lower sound one is kept. ", "Our DFT code warns that the Berry phases' mesh is coarse, but 2×2×4 k-points changed 15 polarisations by 0.3% at most.", "Another quasi-random arrangement of the dopants changed 48 uniform barriers by 11% on average, and 37 meV per formula unit at most."], "starting_state": {"r²SCAN+rVV10": {"a_b_c_A": [5.189, 4.992, 5.044], "angles_deg": [88.4, 88.5, 88.7], "volume_per_cation_site_A3": 32.63, "by_element": {"Lu": {"coordination": 6.3, "bond_A": 2.199, "bader_charge_e": 2.2}, "Hf": {"coordination": 6.7, "bond_A": 2.115, "bader_charge_e": 2.72}, "O": {"coordination": 3.4, "bond_A": 2.118, "bader_charge_e": -1.37}}, "mean_anion_shifts_from_fluorite_A": {"tetragonal_along_a": 0.335, "polar_along_c": 0.283, "antipolar_along_c": 0.281}, "mean_stress_in_the_plane_GPa": -8.4}, "gap_eV": {"r²SCAN+rVV10": 3.74, "HSE06": 4.89}}, "uniform_reversal": {"by the tetragonal structure": {"motion": "The threefold oxygens go back through their fluorite sites, and the same layers end polar.", "barrier_meV_per_formula_unit": {"r²SCAN+rVV10": 54.6, "r²SCAN": 51.4, "PBEsol": 49.5, "LDA": 49.7, "HSE06": 42.3}, "polarisation_uC_per_cm2": {"r²SCAN+rVV10": 53.0, "r²SCAN": 51.2, "PBEsol": 53.2, "LDA": 55.2}, "steepest_slope_as_a_field_there_and_back_MV_per_cm": {"r²SCAN+rVV10": [13.3, 11.8], "r²SCAN": [12.7, 11.5], "PBEsol": [12.5, 11.6], "LDA": [12.5, 11.3]}, "reversed_state's_energy_meV_per_formula_unit": {"r²SCAN+rVV10": 12.4, "r²SCAN": 12.3, "PBEsol": 11.3, "LDA": 11.0}, "r²SCAN+rVV10": {"band": "It began as a straight one by the undistorted tetragonal structure, since a band by way of the relaxed tetragonal minimum was higher.", "polarisation_normal_to_the_film_uC_per_cm2": 31.5, "anions'_mean_travel_against_the_cations_A": 0.561, "effective_charge_of_an_anion_over_that_travel_e": -1.95, "images": {"charge_switched_uC_per_cm2": [0.0, 6.1, 12.9, 21.2, 31.6, 41.1, 51.4, 64.2, 76.6, 84.8, 92.6, 99.4, 106.0], "energy_meV_per_formula_unit": [0.0, 7.2, 24.8, 43.7, 51.8, 47.4, 42.9, 48.9, 54.7, 50.0, 35.3, 19.4, 12.4], "largest_force_left_eV_per_A": 0.06}}, "top": {"r²SCAN+rVV10": {"a_b_c_A": [5.208, 5.041, 5.048], "angles_deg": [87.8, 88.3, 87.9], "volume_per_cation_site_A3": 33.07, "by_element": {"Lu": {"coordination": 6.3, "bond_A": 2.198, "bader_charge_e": 2.21}, "Hf": {"bond_A": 2.116, "bader_charge_e": 2.73}, "O": {"coordination": 3.3, "bond_A": 2.121, "bader_charge_e": -1.37}}, "mean_anion_shifts_from_fluorite_A": {"tetragonal_along_a": 0.284, "polar_along_c": -0.117, "antipolar_along_c": -0.102}, "mean_stress_in_the_plane_GPa": -5.0}, "gap_eV": {"r²SCAN+rVV10": 4.32, "HSE06": 5.52}}}, "with the layers changing roles": {"motion": "The spacer layers turn polar as the polar ones turn into spacers. Halfway is the Pbcn structure, or the tetragonal one where the antipolar shift vanishes.", "barrier_meV_per_formula_unit": {"r²SCAN+rVV10": 61.9, "r²SCAN": 60.7, "PBEsol": 57.8, "LDA": 56.7, "HSE06": 52.2}, "polarisation_uC_per_cm2": {"r²SCAN+rVV10": 53.9, "r²SCAN": 52.1, "PBEsol": 54.2, "LDA": 56.5}, "steepest_slope_as_a_field_there_and_back_MV_per_cm": {"r²SCAN+rVV10": [12.9, 11.7], "r²SCAN": [12.5, 11.1], "PBEsol": [12.4, 10.6], "LDA": [12.1, 10.6]}, "reversed_state's_energy_meV_per_formula_unit": {"r²SCAN+rVV10": 15.2, "r²SCAN": 15.7, "PBEsol": 16.5, "LDA": 17.3}, "antipolar_shift_near_halfway_A": {"r²SCAN+rVV10": 0.02, "r²SCAN": 0.02, "PBEsol": 0.02, "LDA": 0.01}, "r²SCAN+rVV10": {"polarisation_normal_to_the_film_uC_per_cm2": 32.1, "anions'_mean_travel_against_the_cations_A": 0.571, "effective_charge_of_an_anion_over_that_travel_e": -1.96, "images": {"charge_switched_uC_per_cm2": [0.0, 15.4, 23.3, 31.6, 39.9, 47.7, 58.5, 67.9, 77.1, 88.9, 98.8, 107.9], "energy_meV_per_formula_unit": [0.0, 10.6, 30.5, 45.6, 50.5, 47.2, 42.4, 45.3, 56.6, 62.1, 51.0, 28.5, 15.2], "largest_force_left_eV_per_A": 0.07}}, "top": {"r²SCAN+rVV10": {"a_b_c_A": [5.188, 5.034, 5.044], "angles_deg": [87.9, 88.5, 88.2], "volume_per_cation_site_A3": 32.89, "by_element": {"Lu": {"coordination": 6.7, "bond_A": 2.219, "bader_charge_e": 2.21}, "Hf": {"bond_A": 2.115, "bader_charge_e": 2.73}, "O": {"coordination": 3.3, "bond_A": 2.121, "bader_charge_e": -1.37}}, "mean_anion_shifts_from_fluorite_A": {"tetragonal_along_a": 0.274, "polar_along_c": -0.117, "antipolar_along_c": 0.104}, "mean_stress_in_the_plane_GPa": -6.2}, "gap_eV": {"r²SCAN+rVV10": 4.22, "HSE06": 5.39}}}, "across the cation planes": {"motion": "The threefold oxygens go on through a plane of cations, by the Pbcm structure. That moves charge the opposite way to the other two routes.", "barrier_meV_per_formula_unit": {"r²SCAN+rVV10": 150.9, "r²SCAN": 165.2, "PBEsol": 149.9, "LDA": 143.8, "HSE06": 176.3}, "polarisation_uC_per_cm2": {"r²SCAN+rVV10": 66.4, "r²SCAN": 67.4, "PBEsol": 66.1, "LDA": 66.0}, "steepest_slope_as_a_field_there_and_back_MV_per_cm": {"r²SCAN+rVV10": [18.9, 18.4], "r²SCAN": [19.7, 19.6], "PBEsol": [18.6, 20.9], "LDA": [19.1, 20.4]}, "reversed_state's_energy_meV_per_formula_unit": {"r²SCAN+rVV10": 8.3, "r²SCAN": 8.4, "PBEsol": 8.3, "LDA": 8.3}, "r²SCAN+rVV10": {"polarisation_normal_to_the_film_uC_per_cm2": 39.5, "anions'_mean_travel_against_the_cations_A": 0.677, "effective_charge_of_an_anion_over_that_travel_e": -2.03, "images": {"charge_switched_uC_per_cm2": [0.0, 16.4, 29.3, 45.0, 63.4, 84.2, 102.7, 116.9, 126.1, 132.8], "energy_meV_per_formula_unit": [0.0, 8.1, 38.7, 88.1, 134.8, 150.8, 140.4, 90.7, 38.8, 14.3, 8.3], "largest_force_left_eV_per_A": 0.07}}, "top": {"r²SCAN+rVV10": {"a_b_c_A": [5.199, 4.949, 4.985], "angles_deg": [89.5, 89.0, 89.0], "volume_per_cation_site_A3": 32.06, "by_element": {"Lu": {"coordination": 6.2, "bond_A": 2.202, "bader_charge_e": 2.19}, "Hf": {"bond_A": 2.114, "bader_charge_e": 2.71}, "O": {"coordination": 3.2, "bond_A": 2.111, "bader_charge_e": -1.36}}, "mean_anion_shifts_from_fluorite_A": {"tetragonal_along_a": 0.384, "polar_along_c": 0.6, "antipolar_along_c": 0.603}, "mean_stress_in_the_plane_GPa": -5.3}, "gap_eV": {"r²SCAN+rVV10": 3.36, "HSE06": 4.49}}}}, "easiest_uniform_route": {"r²SCAN+rVV10": "by the tetragonal structure", "r²SCAN": "by the tetragonal structure", "PBEsol": "by the tetragonal structure", "LDA": "by the tetragonal structure", "HSE06": "by the tetragonal structure"}, "lowest_free_path_found": {"search": "PET-MAD relaxed 14 paths, towards 3 reversed states. The one that was kept, by its r²SCAN+rVV10 top, began as the route by the tetragonal structure, taken as a moving front. It has 3 high summits in PET-MAD, of which r²SCAN+rVV10 refined 1.", "barrier_meV_per_formula_unit": {"r²SCAN+rVV10": 41.6, "r²SCAN": 37.8, "PBEsol": 36.7, "LDA": 39.0, "HSE06": 29.5}, "r²SCAN+rVV10": {"barrier_eV_per_cell": 1.33, "barrier_over_the_lowest_uniform_one": 0.76, "rows_of_oxygen_at_the_top": {"under a fifth of the way": 0, "on their way": 4, "over four fifths of the way": 4}}, "top": {"r²SCAN+rVV10": {"a_b_c_A": [5.22, 5.04, 5.052], "angles_deg": [87.8, 88.1, 87.8], "volume_per_cation_site_A3": 33.16, "by_element": {"Lu": {"coordination": 6.3, "bond_A": 2.19, "bader_charge_e": 2.2}, "Hf": {"coordination": 6.5, "bond_A": 2.115, "bader_charge_e": 2.73}, "O": {"coordination": 3.3, "bond_A": 2.121, "bader_charge_e": -1.37}}, "mean_anion_shifts_from_fluorite_A": {"tetragonal_along_a": 0.311, "polar_along_c": -0.166, "antipolar_along_c": -0.158}, "mean_stress_in_the_plane_GPa": -5.3}, "gap_eV": {"r²SCAN+rVV10": 4.33, "HSE06": 5.52}}}, "changes": {"from": "HfO2 with Lu on 6.25% of the cation sites and compensating vacancies on 1.56% of the O sites, as a (111) film at 0% biaxial strain", "the barrier to uniform reversal by the tetragonal structure, in meV per formula unit": {"r²SCAN+rVV10": -13.3, "r²SCAN": -17.0, "LDA": -10.9, "HSE06": -22.2, "methods_agree_on_the_sign": "yes"}, "the barrier to uniform reversal with the layers changing roles, in meV per formula unit": {"r²SCAN+rVV10": -5.3, "r²SCAN": -6.1, "PBEsol": -5.2, "LDA": -4.3, "HSE06": -11.3, "methods_agree_on_the_sign": "yes"}, "the barrier to uniform reversal across the cation planes, in meV per formula unit": {"r²SCAN+rVV10": -19.0, "r²SCAN": -15.9, "PBEsol": -19.8, "LDA": -25.1, "HSE06": -19.4, "methods_agree_on_the_sign": "yes"}, "the barrier on the lowest free path found, in meV per formula unit": {"methods_agree_on_the_sign": "yes", "note": "The two paths lead to different reversed states, by different routes, which the methods can rank differently."}, "the polarisation that reverses by the tetragonal structure, in μC/cm²": {"r²SCAN+rVV10": 3.2, "r²SCAN": 3.2, "PBEsol": 3.1, "LDA": 2.9, "methods_agree_on_the_sign": "yes"}, "the polarisation that reverses across the cation planes, in μC/cm²": {"r²SCAN+rVV10": -0.8, "r²SCAN": -0.9, "PBEsol": -0.9, "LDA": -0.9, "methods_agree_on_the_sign": "yes"}}, "r²SCAN+rVV10_structure_at_the_top_by_the_tetragonal_structure": {"cell_A": [[10.412, 0.223, 0.161], [0.145, 10.08, 0.161], [0.145, 0.223, 10.092]], "fractional_positions": {"Lu": "0.9870 0.0042 0.0270; 0.2495 0.5115 0.2857", "Hf": "0.9914 0.0059 0.5277; 0.0077 0.2459 0.2751; 0.0064 0.2493 0.7805; 0.9934 0.5060 0.0308; 0.9909 0.5015 0.5232; 0.0051 0.7490 0.2715; 0.0117 0.7433 0.7814; 0.2582 0.0064 0.2782; 0.2605 0.9991 0.7783; 0.2349 0.2314 0.0143; 0.2370 0.2471 0.5293; 0.2622 0.5051 0.7860; 0.2464 0.7507 0.0329; 0.2375 0.7444 0.5293; 0.4992 0.0019 0.0150; 0.4883 0.0004 0.5205; 0.5089 0.2362 0.2800; 0.4945 0.2480 0.7683; 0.5123 0.5145 0.0099; 0.4882 0.4957 0.5146; 0.5073 0.7396 0.2763; 0.4983 0.7453 0.7596; 0.7641 0.0092 0.2843; 0.7633 0.0189 0.7794; 0.7347 0.2525 0.0327; 0.7459 0.2550 0.5319; 0.7611 0.5082 0.2822; 0.7667 0.5200 0.7805; 0.7417 0.7588 0.0284; 0.7485 0.7562 0.5277", "O": "0.1384 0.1168 0.1512; 0.1067 0.1163 0.3980; 0.1449 0.1068 0.6465; 0.1159 0.1178 0.8977; 0.1108 0.3663 0.1308; 0.1492 0.3597 0.3884; 0.0828 0.3553 0.6277; 0.1608 0.3553 0.8712; 0.1385 0.6206 0.1460; 0.1039 0.6247 0.4055; 0.1476 0.6081 0.6529; 0.1135 0.6100 0.9020; 0.0963 0.8598 0.1330; 0.1662 0.8627 0.3801; 0.0835 0.8549 0.6266; 0.1644 0.8522 0.8751; 0.3867 0.1568 0.1448; 0.3552 0.1320 0.4009; 0.3946 0.1246 0.6511; 0.3580 0.1238 0.8954; 0.4072 0.3835 0.3735; 0.3381 0.3761 0.6390; 0.4023 0.3799 0.9065; 0.3966 0.6197 0.1471; 0.3602 0.6394 0.4040; 0.3974 0.6191 0.6511; 0.3631 0.6319 0.8984; 0.3380 0.8988 0.1234; 0.4175 0.8937 0.3719; 0.3399 0.8758 0.6321; 0.4152 0.8862 0.8766; 0.6395 0.1087 0.1501; 0.6114 0.1088 0.4028; 0.6424 0.1245 0.6526; 0.6033 0.1450 0.9036; 0.5697 0.3581 0.1291; 0.6592 0.3559 0.3750; 0.5864 0.3647 0.6305; 0.6591 0.3943 0.8934; 0.6482 0.6117 0.1454; 0.6077 0.6087 0.3990; 0.6489 0.6237 0.6507; 0.6135 0.6463 0.8970; 0.5790 0.8503 0.1227; 0.6653 0.8513 0.3667; 0.5888 0.8627 0.6229; 0.6585 0.8964 0.8944; 0.8842 0.1446 0.1542; 0.8580 0.1375 0.4024; 0.8980 0.1435 0.6481; 0.8523 0.1504 0.8962; 0.8380 0.3938 0.1274; 0.9083 0.3901 0.3802; 0.8323 0.3996 0.6294; 0.9189 0.4014 0.8764; 0.8945 0.6357 0.1508; 0.8550 0.6345 0.3990; 0.9005 0.6428 0.6469; 0.8616 0.6428 0.9013; 0.8350 0.8874 0.1362; 0.9154 0.8925 0.3808; 0.8282 0.9068 0.6198; 0.9105 0.8940 0.8664"}}, "run_times": ["tighter r²SCAN+rVV10 relaxations of the phases in our DFT code, 6 runs (95 atoms): 58 to 86 s each on 8 vCPUs (AMD EPYC, AMD EPYC 9755).", "one route's r²SCAN+rVV10 relaxations and elastic bands in our DFT code, with starts and steps from PET-MAD, 4 runs (95 atoms): 855 to 1,590 s each on 8 vCPUs (AMD EPYC 9755).", "a search for paths with PET-MAD, and its r²SCAN+rVV10 saddles in our DFT code, 2 runs (95 atoms): 1,326 to 1,876 s each on 16 vCPUs (AMD EPYC 9755, Intel Xeon 6975P-C).", "r²SCAN+rVV10 single points in our DFT code, with a search for lower electronic states and Bader charges (95 atoms): 3,103 s on 8 vCPUs (AMD EPYC 9755).", "the phases, bands and saddle relaxed again in r²SCAN, in our DFT code, with steps from PET-MAD (95 atoms): 3,066 s on 8 vCPUs (AMD EPYC 9755).", "tighter r²SCAN relaxations of the phases in our DFT code (95 atoms): 422 s on 8 vCPUs (AMD EPYC 9755).", "r²SCAN single points in our DFT code, with a search for lower electronic states (95 atoms): 1,403 s on 8 vCPUs (AMD EPYC 9755).", "the phases, bands and saddle relaxed again in PBEsol, in our DFT code, with steps from PET-MAD (95 atoms): 1,938 s on 8 vCPUs (AMD EPYC 9755).", "tighter PBEsol relaxations of the phases in our DFT code (95 atoms): 255 s on 8 vCPUs (AMD EPYC 9755).", "PBEsol single points in our DFT code, with a search for lower electronic states (95 atoms): 297 s on 8 vCPUs (AMD EPYC 9755).", "the phases, bands and saddle relaxed again in LDA, in our DFT code, with steps from PET-MAD (95 atoms): 2,506 s on 8 vCPUs (AMD EPYC 9755).", "tighter LDA relaxations of the phases in our DFT code (95 atoms): 261 s on 8 vCPUs (AMD EPYC 9755).", "LDA single points in our DFT code, with a search for lower electronic states (95 atoms): 300 s on 8 vCPUs (AMD EPYC 9755).", "HSE06 single points in our DFT code, with a search for lower electronic states (95 atoms): 79 s on one H100.", "r²SCAN+rVV10 single points in our DFT code, with a search for lower electronic states and Berry phases (95 atoms): 2,738 s on 8 vCPUs (AMD EPYC 9755).", "r²SCAN single points in our DFT code, with a search for lower electronic states and Berry phases (95 atoms): 2,932 s on 8 vCPUs (AMD EPYC 9755).", "PBEsol single points in our DFT code, with a search for lower electronic states and Berry phases (95 atoms): 770 s on 8 vCPUs (AMD EPYC 9755).", "LDA single points in our DFT code, with a search for lower electronic states and Berry phases (95 atoms): 811 s on 8 vCPUs (AMD EPYC 9755)."]}